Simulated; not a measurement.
{"formula": "SiSb2", "space_group": "Pbam", "property": "spin–orbit splittings at the band edges", "method": {"name": "r²SCAN with spin–orbit coupling", "program": "dft", "known_error": "In our tests on 11 semiconductors with no atom heavier than tellurium, r²SCAN's split-off energies were typically 5% under the measured ones (in Carrier and Wei, arXiv:cond-mat/0403409), while its gaps are usually too narrow, and its spin splittings have had only one test against measurement (Sakano et al., arXiv:1205.3005)."}, "notes": ["The bands, and so the gap, were made self-consistent with spin–orbit coupling, with no atom moved.", "The crystal has an inversion, which with time reversal keeps every level twofold, so no band's spins are split.", "Coordinates of k are in the reciprocal axes of the conventional cell.", "The remaining notes are on the crystal's structure and ground state.", "Without spin–orbit coupling, a narrow gap in r²SCAN+rVV10 of a compound of Sb, Te, Hg or Tl can be too wide as well as too narrow."], "structure": {"cell": {"a": 10.831, "b": 16.053, "c": 4.067}, "sites": [["Si", "4g", 0.0897, 0.1381, 0], ["Si", "4h", 0.1898, 0.7615, 0.5], ["Sb", "4g", 0.1633, 0.2903, 0], ["Sb", "4g", 0.2727, 0.0331, 0], ["Sb", "4h", 0.0533, 0.8957, 0.5], ["Sb", "4h", 0.0849, 0.6127, 0.5]], "relaxed_in": "r²SCAN+rVV10", "starting_structure": "a guess, made by putting other elements into another crystal's structure, and relaxing or resizing it with learned potentials"}, "values": {"r²SCAN_gap_without_the_coupling_eV": 0.62, "r²SCAN_gap_with_the_coupling_eV": 0.61, "valence_top_at": "Γ", "conduction_bottom_at": "near k = (0, 0, 0.36)", "valence_spin_splitting_meV": 0, "valence_spin_splitting_coefficient_α_eV_Å": 0, "conduction_spin_splitting_meV": 0, "conduction_spin_splitting_coefficient_α_eV_Å": 0}, "ground_state": {"method": "r²SCAN+rVV10", "program": "dft", "energy_above_hull_meV_per_atom": 102, "magnetic_order": "none"}, "notes_on_the_results": {"notes": ["Without the coupling, neither edge is a threefold level that lies clear of the other bands, so no split-off energy is given."]}, "run_times": {"this_property": ["r²SCAN single point (24 atoms, 16 k-points): 20 s on 4 vCPUs (Intel Xeon).", "r²SCAN single point (24 atoms, 60 k-points): 14 s on 16 vCPUs (Intel Xeon).", "r²SCAN single point with band energies, 3 runs (24 atoms, 32 k-points): from 16 s (bands at 44 k-points) to 36 s (bands at 74 k-points) on 16 vCPUs, summing to 71 s.", "r²SCAN+SOC single point with band energies (24 atoms, 24 k-points, with a search for the band edges over many further k-points): 84 s on 16 vCPUs (Intel Xeon).", "Together these used 46 vCPU-minutes."]}}